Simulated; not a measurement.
{"formula": "BaF2", "space_group": "Pnma", "property": "point defect", "of": {"defect": "Mn on Ba's site"}, "method": {"name": "r²SCAN supercell at one k-point, searched from several starting structures in PBEsol, corrected for its size, and set against HSE06's band edges", "program": "VASP 6.6.1, with our DFT code for the band edges and the permittivity, and pydefect 0.10.1 for the correction", "known_error": "Twenty-nine levels of Ti to Cu, nearly all in tetrahedral semiconductors, were 0.2 eV from measured ones on average, but both in gaps of over 3.5 eV were 0.8 too high; formation energies were 0.5 eV off for Schottky and Frenkel pairs, nearly all in halides, and a like calculation of neutral oxygen vacancies was 0.8 eV off."}, "notes": ["Charges from +3 to −3 were calculated, in a supercell of 48 atoms whose images lie 10.4 Å apart. There, at one mean-value k-point, away from Γ, VASP relaxed 48 defect structures with PBEsol, and then, with r²SCAN, the best at each charge that the defect held. A relaxation stops, often at its first step in the second functional, once it is predicted to gain under 4 meV more in the first or 8 meV in the second, and that gain is counted. One that runs out of steps may have up to 50 meV left. The size correction (after Kumagai and Oba) uses a static permittivity of 10.1 to 11.3 by axis.", "Only the nearest neighbours are listed, so longer bonds may be left out.", "The remaining notes are on the crystal's structure and ground state.", "A real form can lie above another if it is made at high pressure or temperature. DFT can also misrank two forms, as r²SCAN puts rutile above anatase, and hcp Co above bcc.", "The gap of a halide in r²SCAN is typically 25 to 35% too narrow, by our tests."], "caution": "Some of these results are doubtful; see the notes after them.", "values": {"stable_charges": null, "transition_levels": null, "formation_energy_with_fermi_level_at_valence_band_top_eV": null, "formation_energy_with_fermi_level_in_mid_gap_eV": null}, "structure": {"cell": {"a": 6.692, "b": 4.042, "c": 7.929}, "sites": [["Ba", "4c", 0.2492, 0.25, 0.1161], ["F", "4c", 0.3578, 0.25, 0.4308], ["F", "4c", 0.4699, 0.25, 0.8305]], "relaxed_in": "r²SCAN", "starting_structure": "a calculated one from the Materials Project"}, "ground_state": {"method": "r²SCAN", "program": "our DFT code", "energy_above_hull_meV_per_atom": 20, "magnetic_order": "none"}, "notes_on_the_results": {"notes": ["The band edges are HSE06's, by our DFT code, 9.1 eV apart. Aligned by the mean electrostatic potential, HSE06's valence-band top lies 1.03 eV below r²SCAN's, and its conduction-band bottom 0.34 eV above r²SCAN's, whose gap is 7.75 eV with the supercell's settings. Unless it is said below, a deep level stays put while those edges move, so its depth changes by that edge's shift.", "The defect's levels aren't settled, since at a charge of −1 a run didn't finish or didn't settle.", "The study goes on without counting those runs of the defect, so none of the numbers below is settled. As the Fermi level rises through the gap, the defect's charge goes from +2 to +1, then 0, then −1, then −2, then −3. (+2/+1) lies 2.70 eV above the valence-band top and 6.42 eV below the conduction-band bottom. (+1/0) lies 3.69 eV above the valence-band top and 5.43 eV below the conduction-band bottom. (0/−1) lies 7.45 eV above the valence-band top and 1.67 eV below the conduction-band bottom. (−1/−2) lies 7.73 eV above the valence-band top and 1.39 eV below the conduction-band bottom. (−2/−3) lies 8.85 eV above the valence-band top and 0.27 eV below the conduction-band bottom.", "At a charge of +2, with three unpaired electrons and 95% of the atoms' spin on one Mn, it has 6 F at 1.77 to 1.85 Å, where Ba had 9 F at 2.60 to 3.02 Å (of which 3 F are now 3.82 to 3.96 Å away), and lies 0.7 Å off the site, and one F atom has moved 1.7 Å towards the defect's site. At a charge of +1, with four unpaired electrons and 96% of the atoms' spin on one Mn, it has 6 F at 1.79 to 2.06 Å, where Ba had 9 F at 2.60 to 3.02 Å (of which 3 F are now 3.88 to 3.97 Å away), and lies 0.7 Å off the site, and one F atom has moved 1.8 Å towards the defect's site. At a charge of 0, with five unpaired electrons and 96% of the atoms' spin on one Mn, it has 5 F at 2.01 to 2.20 Å, where Ba had 9 F at 2.60 to 3.02 Å (of which 5 F are now 3.72 to 3.89 Å away), and lies 1.3 Å off the site. At a charge of −1, with four unpaired electrons and 97% of the atoms' spin on one Mn, it has 4 F at 2.05 to 2.15 Å, where Ba had 9 F at 2.60 to 3.02 Å (of which 5 F are now 3.65 to 3.86 Å away), and lies 1.1 Å off the site. At a charge of −2, with five unpaired electrons and 95% of the atoms' spin on one Mn, it has 3 F at 2.03 to 2.25 Å, where Ba had 9 F at 2.60 to 3.02 Å (of which 6 F are now 3.32 to 4.41 Å away), and lies 1.0 Å off the site, and one F atom has moved 2.6 Å off its site.", "Formation energy, not settled: 0.73 eV with the Fermi level in mid-gap (−5.66 eV at the valence-band top and −2.60 eV at the conduction-band bottom), under the conditions of growth that favour the defect most, with chemical potentials, counted from the elements at 0 K, of 0.00 eV for Mn and −3.71 eV for Ba, in equilibrium with solid BaMnF₄ from the Materials Project. Where the energy is below zero, the defect would form until it had moved the Fermi level.", "At a charge of +1 the defect can capture an electron from the conduction-band bottom, which frees 5.43 eV. Its luminescence isn't settled, since its levels aren't, so these numbers are only for information. The atoms then rearrange, by 16.0 amu^½ Å in mass-weighted distance, and give 2.45 eV to phonons, so the emission peaks at 2.98 eV. Of that relaxation, 0.65 eV is the correction for the cell's size, mostly for the ions' polarisation beyond it. The motion and its forces are only those within the cell. An atom moves by 1.5 Å or more, so that distance is too long if a like site lies nearer. By the forces that set off that motion, the phonons' mean energy is 53 meV, and so the Huang–Rhys factor is 46. That makes the band 0.85 eV wide at half its height in the cold, and 0.96 eV at 300 K. The two states' parabolas cross 0.91 eV up, which is the classical barrier to capture without light. Any error in HSE06's gap passes into these energies.", "At a charge of +3, +1, −1 and −2 at least one starting structure didn't settle, or rearranged the whole cell, and is left out. Where Mn has a partly filled d or f shell, its levels are less sure, since r²SCAN misplaces such a shell. At a charge of +3 a state with four unpaired electrons lay lowest in PBEsol, but had some of its charge in a band. So the one that was kept, with two unpaired electrons, may be an excited state, and that charge more stable than it seems. That near the conduction-band bottom, and at so high a charge, (−2/−3) may not lie in the gap at all, given the error of the correction for the cell's size.", "The remaining notes are on the crystal's structure and ground state.", "The crystal lies 20 meV per atom above another structure of this formula, a measured one (COD 9009004) in space group Fm-3m."]}, "run_times": {"this_property": ["Our DFT code, r²SCAN single point (12 atoms, 54 k-points): 9 s on 4 vCPUs (AMD EPYC).", "Our DFT code, HSE06 single point (12 atoms, 45 k-points): 27 s on 16 vCPUs (AMD EPYC).", "Our DFT code, r²SCAN single point with band energies (12 atoms, 108 k-points, bands at 4 k-points): 12 s on 4 vCPUs (AMD EPYC).", "Our DFT code, r²SCAN DFPT Γ-point phonons, permittivity and Born charges with their ground state (12 atoms, 54 k-points, further k-points of its own for the field's response): 25 s on 16 vCPUs (AMD EPYC).", "pydefect, finite-size charge corrections, 47 runs: 1 to 4 s each on 4 vCPUs, summing to 1.7 min.", "Its runs, timed or not, include those on the perfect crystal, and any on an element, but not those behind its hull of competing phases."]}}